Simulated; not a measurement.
{"formula": "Ca4ScMg5", "space_group": "P4/mmm", "property": "Bader charges", "method": {"name": "r²SCAN, with Bader's analysis of the density", "program": "our DFT code", "known_error": "In our tests on over 100 crystals, our DFT code's and VASP's mean charges of an element differed by 0.01 e in the median, and by about 0.3 e at most, in perchlorates, where our DFT code's match a calculation with all the electrons."}, "notes": ["Sites are numbered by element in the order of the structure's list, and are given only where an element's atoms differ by 0.05 e or more.", "A Bader charge is not an oxidation state: in a salt it's usually smaller, and in an alloy it also counts how the atoms share the space.", "Our own script averages the atoms' charges, and gives any maximum of the density on a bond between two like atoms of a non-metal or metalloid to those atoms.", "Electrons between the atoms, as in an electride, count as an atom's unless the density has a maximum there."], "caution": "The crystal's structure or ground state is in some doubt; see the notes after the results.", "values": {"mean_charges_e": {"Ca": 1.19, "Sc": 0.77, "Mg": -1.11}, "charges_of_unlike_sites_e": {"Mg1": -1.18, "Mg2": -0.96, "Mg3": -1.23}, "mean_basin_volumes_Å3": {"Ca": 18.2, "Sc": 21.2, "Mg": 40.3}}, "structure": {"cell": {"a": 3.83, "c": 20.136}, "sites": [["Ca", "2g", 0, 0, 0.1867], ["Ca", "2g", 0, 0, 0.3958], ["Sc", "1a", 0, 0, 0], ["Mg", "1d", 0.5, 0.5, 0.5], ["Mg", "2h", 0.5, 0.5, 0.0817], ["Mg", "2h", 0.5, 0.5, 0.2918]], "relaxed_in": "r²SCAN", "starting_structure": "a calculated one from the Alexandria database"}, "ground_state": {"method": "r²SCAN", "program": "our DFT code", "energy_above_hull_meV_per_atom": 40, "magnetic_order": "ferromagnetic", "kind_of_order_is_decided_in_this_method": false}, "notes_on_the_results": {"notes": ["The remaining notes are on the crystal's structure and ground state.", "The magnetic order is undecided, since the lowest states are too close to rank with confidence. DFT often gives a metal weak moments that the real one lacks, so this one's may not be real."]}, "run_times": {"this_property": ["Our DFT code, r²SCAN single point with Bader charges (10 atoms, 324 k-points, spin-polarised): 22 s on 16 vCPUs (AMD EPYC)."]}}